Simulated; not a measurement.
{"material": "amorphous Ga₀.₉Ti₀.₁O₁.₁₃N₀.₂₈ on Ge", "family": "amorphous insulators on silicon, germanium and other cubic channels", "design": {"channel": "Ge", "host": "Ga", "guest": "Ti", "share": 0.1, "nitrogen": 0.2}, "what": "one periodic stack of amorphous Ga₀.₉Ti₀.₁O₁.₁₃N₀.₂₈ and Ge(001), with two interfaces", "formula": "Ga57Ti6Ge88N21O82", "method": "A stack is periodic, with two abrupt interfaces on Ge(001), and has no native oxide, interlayer, hydrogen or fixed charge. The insulator has just enough extra anions to take the electrons of the faces' cut bonds. The insulator was melted and quenched between the faces by the learned potential PET-MAD, with every mass set to 25 u, under restraints that keep the channel whole, its back bonds free of anions, the anions apart and the film unpolarised. Then r²SCAN relaxed it for up to about eight steps at one k-point, with the channel's inner planes held, and lined up the two sides by the potentials at their atoms. The insulator's edges are medians over 6 cells of the glass alone, which PET-MAD quenched and r²SCAN relaxed. They are from PBE0 with 1/ε∞ of exact exchange, in one snapshot of PET-MAD's zero-point and 300 K vibrations. The channel's edges are HSE06's at r²SCAN's lattice, with the valence edge raised as spin–orbit coupling raises r²SCAN's. The code is our DFT code, but for the channel's lattice and spin–orbit shift and the glass's ε∞, which are VASP's.", "check_against_measurements": {"summary": "This method failed its check, against internal photoemission from one group on 12 channels and photoemission from seven groups on silicon. Between channels, a change in the insulator's conduction edge over the channel's valence edge was 0.68 eV off (root mean square), where 0.5 was allowed and predicting no change gives 0.70. A change of insulator was 0.69 eV off for electrons, against 0.64, and 0.87 for holes, against 0.92. Without silica, both were about twice as far off as predicting no change. Against internal photoemission, the conduction edges of insulators other than silica lay 0.5 eV too low on silicon, on average, and 0.5 eV too high on germanium. Barriers for holes were 0.7 eV too high on average, and Al₂O₃'s and HfO₂'s on silicon 0.9 to 2.3 eV too high. Nine of the alloy channels weren't compared, SiGe among them. The channel's gap, which the barrier for electrons subtracts, is unchecked, as are the density, the permittivity and the bonds.", "properties": {}}, "caveats": ["The potential feels no long-range field, and it sets where the ions near the interface end up, and so the interface's dipole. Melting eight pairs again in r²SCAN moved their mean barriers by up to 0.7 eV, and the standard errors leave that out.", "A stack has a gap if r²SCAN gives it over 0.3 eV at its one k-point. The others are averaged in, and the mean is unsound if they are the majority.", "By our own rule, a cell is partly crystallised if its cations' strongest Bragg peak is over half a perfect crystal's. Glassy ones have 0.15 to 0.4 of it, and some lie between.", "The hybrid's gaps of these glasses can miss those of real films by about 2 eV either way. Silica's is 9.9 eV against a measured 8.9 (Afanas'ev and Stesmans, 2000)."], "this_stack": {"electron_barrier_ev": 0.752, "hole_barrier_ev": 2.593, "r2scan_gap_at_one_k_point_ev": 0.796}, "mean_of_all_stacks": {"electron_barrier_ev": 0.515, "hole_barrier_ev": 2.828, "percent_with_a_gap": 90.0}, "partly_crystallised": false, "strongest_bragg_peak_of_the_cations": 0.19, "mean_atom_of_the_channel_faces": {"bonds_to_insulator_anions": 2.0, "bonds_to_insulator_cations": 0.062, "bonds_along_the_face": 0.0, "share_with_under_four_bonds": 0.0}, "largest_force_left_ev_angstrom": 0.101, "quench_ps": 14.7, "structure_from_learned_potential": {"lattice_angstrom": [[11.361, 0.0, 0.0], [0.0, 11.361, 0.0], [0.0, 0.0, 32.579]], "sites_fractional": [["Ge", 0.0223, 0.0159, 0.4387], ["Ge", 0.2361, 0.227, 0.4366], ["Ge", 0.974, 0.4854, 0.4302], ["Ge", 0.2742, 0.763, 0.4454], ["Ge", 0.4802, 0.9788, 0.4378], ["Ge", 0.7833, 0.2657, 0.4305], ["Ge", 0.5341, 0.5188, 0.4428], ["Ge", 0.7386, 0.7305, 0.4353], ["Ge", 0.1302, 0.3749, 0.3941], ["Ge", 0.3731, 0.1173, 0.3929], ["Ge", 0.1313, 0.8659, 0.3976], ["Ge", 0.3839, 0.6254, 0.3986], ["Ge", 0.6261, 0.3753, 0.3946], ["Ge", 0.888, 0.1221, 0.3897], ["Ge", 0.6245, 0.8732, 0.3946], ["Ge", 0.8671, 0.6244, 0.3882], ["Ge", 0.0074, 0.2538, 0.3479], ["Ge", 0.2465, 0.9953, 0.3499], ["Ge", 0.0017, 0.7518, 0.3504], ["Ge", 0.256, 0.5038, 0.3521], ["Ge", 0.4989, 0.249, 0.3512], ["Ge", 0.7502, 0.9986, 0.3504], ["Ge", 0.5, 0.7497, 0.3505], ["Ge", 0.7451, 0.4952, 0.3475], ["Ge", 0.125, 0.125, 0.3051], ["Ge", 0.375, 0.375, 0.3051], ["Ge", 0.125, 0.625, 0.3051], ["Ge", 0.375, 0.875, 0.3051], ["Ge", 0.625, 0.125, 0.3051], ["Ge", 0.875, 0.375, 0.3051], ["Ge", 0.625, 0.625, 0.3051], ["Ge", 0.875, 0.875, 0.3051], ["Ge", 0.0, 0.0, 0.2615], ["Ge", 0.25, 0.25, 0.2615], ["Ge", 0.0, 0.5, 0.2615], ["Ge", 0.25, 0.75, 0.2615], ["Ge", 0.5, 0.0, 0.2615], ["Ge", 0.75, 0.25, 0.2615], ["Ge", 0.5, 0.5, 0.2615], ["Ge", 0.75, 0.75, 0.2615], ["Ge", 0.125, 0.375, 0.2179], ["Ge", 0.375, 0.125, 0.2179], ["Ge", 0.125, 0.875, 0.2179], ["Ge", 0.375, 0.625, 0.2179], ["Ge", 0.625, 0.375, 0.2179], ["Ge", 0.875, 0.125, 0.2179], ["Ge", 0.625, 0.875, 0.2179], ["Ge", 0.875, 0.625, 0.2179], ["Ge", 0.0, 0.25, 0.1744], ["Ge", 0.25, 0.0, 0.1744], ["Ge", 0.0, 0.75, 0.1744], ["Ge", 0.25, 0.5, 0.1744], ["Ge", 0.5, 0.25, 0.1744], ["Ge", 0.75, 0.0, 0.1744], ["Ge", 0.5, 0.75, 0.1744], ["Ge", 0.75, 0.5, 0.1744], ["Ge", 0.125, 0.125, 0.1308], ["Ge", 0.375, 0.375, 0.1308], ["Ge", 0.125, 0.625, 0.1308], ["Ge", 0.375, 0.875, 0.1308], ["Ge", 0.625, 0.125, 0.1308], ["Ge", 0.875, 0.375, 0.1308], ["Ge", 0.625, 0.625, 0.1308], ["Ge", 0.875, 0.875, 0.1308], ["Ge", 0.0018, 0.9996, 0.0831], ["Ge", 0.2533, 0.2488, 0.0892], ["Ge", 0.9982, 0.5021, 0.0882], ["Ge", 0.2477, 0.7575, 0.0842], ["Ge", 0.5013, 0.0052, 0.0846], ["Ge", 0.7485, 0.2512, 0.0834], ["Ge", 0.5009, 0.5017, 0.0868], ["Ge", 0.7551, 0.7502, 0.0868], ["Ge", 0.1382, 0.3858, 0.0502], ["Ge", 0.3769, 0.1408, 0.0414], ["Ge", 0.1292, 0.8784, 0.0333], ["Ge", 0.3864, 0.6379, 0.0447], ["Ge", 0.6198, 0.3823, 0.039], ["Ge", 0.8881, 0.1387, 0.0397], ["Ge", 0.6458, 0.8896, 0.0446], ["Ge", 0.8843, 0.6278, 0.0421], ["Ge", 0.0231, 0.2791, 0.0007], ["Ge", 0.2272, 0.0545, 0.9957], ["Ge", 0.0431, 0.6974, 0.9926], ["Ge", 0.2647, 0.5023, 0.0064], ["Ge", 0.4667, 0.2925, 0.9924], ["Ge", 0.7797, 0.998, 0.9959], ["Ge", 0.5205, 0.7639, 0.004], ["Ge", 0.7312, 0.5317, 0.9988], ["N", 0.3895, 0.241, 0.7846], ["Ga", 0.2412, 0.1836, 0.7906], ["N", 0.9707, 0.7583, 0.5468], ["O", 0.7031, 0.0429, 0.698], ["Ga", 0.8383, 0.9925, 0.6694], ["Ga", 0.7576, 0.0863, 0.75], ["O", 0.3146, 0.0477, 0.9513], ["O", 0.2961, 0.4508, 0.7449], ["Ga", 0.8414, 0.1478, 0.8469], ["O", 0.5328, 0.0503, 0.4817], ["N", 0.8467, 0.4446, 0.5629], ["O", 0.3539, 0.3979, 0.9773], ["N", 0.7621, 0.5166, 0.9441], ["O", 0.6013, 0.214, 0.8671], ["Ga", 0.2558, 0.7215, 0.6438], ["O", 0.4467, 0.6114, 0.5473], ["N", 0.1772, 0.1108, 0.7435], ["Ga", 0.915, 0.4054, 0.833], ["N", 0.362, 0.8764, 0.8848], ["O", 0.5817, 0.4572, 0.5672], ["O", 0.9755, 0.6822, 0.9416], ["O", 0.124, 0.1272, 0.4568], ["Ga", 0.1785, 0.9416, 0.7637], ["Ga", 0.3465, 0.9277, 0.8328], ["Ga", 0.4043, 0.3031, 0.6294], ["O", 0.826, 0.4308, 0.6873], ["Ga", 0.9779, 0.1408, 0.6209], ["O", 0.7763, 0.1802, 0.4748], ["Ga", 0.1334, 0.3559, 0.6651], ["O", 0.963, 0.4392, 0.7809], ["O", 0.4891, 0.4329, 0.4837], ["Ga", 0.1178, 0.953, 0.6668], ["O", 0.7597, 0.0046, 0.8385], ["Ga", 0.1299, 0.4445, 0.7669], ["Ga", 0.8824, 0.3718, 0.7362], ["O", 0.8936, 0.5319, 0.8684], ["Ga", 0.1855, 0.5278, 0.5867], ["O", 0.044, 0.8736, 0.7821], ["O", 0.0542, 0.5411, 0.5532], ["O", 0.4666, 0.4397, 0.8853], ["O", 0.154, 0.4948, 0.6396], ["O", 0.0665, 0.3021, 0.5119], ["N", 0.4678, 0.8288, 0.9579], ["Ga", 0.0799, 0.023, 0.8609], ["Ti", 0.231, 0.0348, 0.5887], ["Ga", 0.5438, 0.6811, 0.692], ["O", 0.9226, 0.1583, 0.5625], ["O", 0.3794, 0.8745, 0.4587], ["O", 0.7949, 0.2954, 0.8282], ["O", 0.4586, 0.8245, 0.5552], ["O", 0.1426, 0.578, 0.9834], ["O", 0.8187, 0.9335, 0.7577], ["O", 0.3205, 0.229, 0.8738], ["Ga", 0.5749, 0.617, 0.584], ["O", 0.5177, 0.1816, 0.6331], ["O", 0.9876, 0.8935, 0.8742], ["Ga", 0.6577, 0.1444, 0.9208], ["O", 0.6881, 0.6838, 0.7303], ["O", 0.0665, 0.0103, 0.6039], ["O", 0.6283, 0.6573, 0.9822], ["Ga", 0.3848, 0.9031, 0.7003], ["Ga", 0.4397, 0.4509, 0.5369], ["N", 0.2274, 0.7109, 0.4953], ["Ti", 0.646, 0.4026, 0.6806], ["O", 0.236, 0.065, 0.6497], ["N", 0.2923, 0.3036, 0.6725], ["O", 0.0016, 0.3012, 0.634], ["O", 0.2882, 0.8296, 0.7919], ["Ga", 0.7985, 0.7964, 0.7252], ["Ga", 0.4651, 0.2805, 0.8891], ["O", 0.5687, 0.0176, 0.8977], ["N", 0.6389, 0.1476, 0.7829], ["Ga", 0.2326, 0.2932, 0.5291], ["O", 0.9846, 0.9979, 0.4936], ["O", 0.9989, 0.5441, 0.4805], ["N", 0.991, 0.0579, 0.6808], ["O", 0.9117, 0.5928, 0.6291], ["Ga", 0.6029, 0.0588, 0.8397], ["Ga", 0.805, 0.6586, 0.8458], ["O", 0.3601, 0.8564, 0.6441], ["N", 0.3681, 0.5574, 0.8249], ["N", 0.5396, 0.5198, 0.7163], ["Ga", 0.9575, 0.7175, 0.6642], ["O", 0.6704, 0.6054, 0.8189], ["Ga", 0.8967, 0.9182, 0.8113], ["Ga", 0.3303, 0.7285, 0.5424], ["Ga", 0.3887, 0.4039, 0.7906], ["Ga", 0.2753, 0.6671, 0.7961], ["Ti", 0.4786, 0.8851, 0.603], ["O", 0.4042, 0.0334, 0.5842], ["O", 0.7341, 0.4135, 0.7582], ["Ti", 0.3847, 0.4794, 0.6954], ["N", 0.976, 0.3559, 0.9536], ["O", 0.8812, 0.7468, 0.8078], ["O", 0.1834, 0.1484, 0.5504], ["Ga", 0.5698, 0.1228, 0.6815], ["O", 0.0996, 0.1436, 0.898], ["O", 0.308, 0.269, 0.4811], ["N", 0.2309, 0.6853, 0.5872], ["Ga", 0.9202, 0.5051, 0.9289], ["Ga", 0.8789, 0.423, 0.6308], ["Ti", 0.1726, 0.2878, 0.8684], ["O", 0.2713, 0.441, 0.5474], ["O", 0.8379, 0.7993, 0.4685], ["Ga", 0.6697, 0.0974, 0.5025], ["Ga", 0.8812, 0.8739, 0.5156], ["O", 0.4741, 0.0018, 0.81], ["O", 0.6436, 0.6248, 0.4598], ["O", 0.778, 0.7451, 0.8936], ["Ga", 0.6622, 0.3067, 0.7952], ["O", 0.9408, 0.7088, 0.7221], ["O", 0.8237, 0.1587, 0.9042], ["Ga", 0.4816, 0.1182, 0.7664], ["N", 0.5624, 0.7077, 0.634], ["Ga", 0.0783, 0.6604, 0.512], ["O", 0.7201, 0.3657, 0.6273], ["Ga", 0.6464, 0.5523, 0.7626], ["Ga", 0.9078, 0.8233, 0.9173], ["Ga", 0.7036, 0.7925, 0.6245], ["O", 0.6307, 0.939, 0.6095], ["O", 0.5497, 0.6597, 0.8905], ["O", 0.9685, 0.0737, 0.8215], ["O", 0.5199, 0.2448, 0.9426], ["O", 0.551, 0.4265, 0.8023], ["Ga", 0.033, 0.1397, 0.522], ["O", 0.7288, 0.6953, 0.5762], ["Ga", 0.2909, 0.1489, 0.697], ["Ga", 0.0268, 0.1599, 0.7248], ["O", 0.2214, 0.892, 0.7112], ["Ga", 0.4129, 0.7375, 0.912], ["O", 0.2142, 0.9013, 0.5617], ["O", 0.335, 0.6199, 0.6782], ["O", 0.7605, 0.9754, 0.5313], ["Ga", 0.7748, 0.0835, 0.574], ["N", 0.4351, 0.0654, 0.7116], ["O", 0.213, 0.0346, 0.8242], ["O", 0.1144, 0.158, 0.9823], ["Ga", 0.5082, 0.1551, 0.5764], ["O", 0.817, 0.096, 0.6268], ["O", 0.1706, 0.3246, 0.8098], ["N", 0.135, 0.6071, 0.7796], ["O", 0.9953, 0.3028, 0.8647], ["O", 0.4025, 0.2828, 0.5713], ["Ga", 0.876, 0.6181, 0.5723], ["O", 0.063, 0.3407, 0.7188], ["O", 0.4839, 0.8001, 0.7218], ["O", 0.6759, 0.0911, 0.973], ["Ga", 0.3165, 0.5173, 0.8822], ["Ga", 0.0161, 0.7125, 0.773], ["O", 0.6128, 0.2694, 0.7033], ["O", 0.3026, 0.6299, 0.9195], ["Ga", 0.6757, 0.648, 0.9253], ["Ti", 0.4324, 0.9613, 0.9259], ["N", 0.6556, 0.1897, 0.5536], ["O", 0.8793, 0.2026, 0.7447], ["N", 0.0966, 0.7943, 0.6458], ["Ga", 0.0977, 0.8033, 0.5854], ["N", 0.8205, 0.8269, 0.6647], ["Ga", 0.9661, 0.2328, 0.9162], ["O", 0.4909, 0.4265, 0.6502], ["O", 0.8636, 0.9063, 0.9628], ["Ga", 0.7044, 0.354, 0.5696], ["Ga", 0.5317, 0.5489, 0.8461], ["O", 0.877, 0.3776, 0.452], ["Ga", 0.9667, 0.4224, 0.5243], ["O", 0.1874, 0.4262, 0.8905]]}, "structure_after_r2scan": {"lattice_angstrom": [[11.361, 0.0, 0.0], [0.0, 11.361, 0.0], [0.0, 0.0, 32.579]], "sites_fractional": [["Ge", 0.0146, 0.0171, 0.4383], ["Ge", 0.2307, 0.2261, 0.4385], ["Ge", 0.9681, 0.4821, 0.4304], ["Ge", 0.2638, 0.7613, 0.4444], ["Ge", 0.4707, 0.9753, 0.4371], ["Ge", 0.7757, 0.2634, 0.4297], ["Ge", 0.5292, 0.5231, 0.437], ["Ge", 0.7339, 0.7303, 0.4336], ["Ge", 0.1282, 0.3755, 0.3957], ["Ge", 0.3665, 0.1178, 0.3936], ["Ge", 0.1249, 0.867, 0.3979], ["Ge", 0.3767, 0.6291, 0.397], ["Ge", 0.6231, 0.3749, 0.3932], ["Ge", 0.8825, 0.1221, 0.3894], ["Ge", 0.6197, 0.8743, 0.3945], ["Ge", 0.8651, 0.6231, 0.3882], ["Ge", 0.0066, 0.2528, 0.3483], ["Ge", 0.2439, 0.9944, 0.3495], ["Ge", 0.9996, 0.7502, 0.3497], ["Ge", 0.2532, 0.5021, 0.3512], ["Ge", 0.4959, 0.2468, 0.3503], ["Ge", 0.7477, 0.9971, 0.3495], ["Ge", 0.498, 0.7497, 0.3495], ["Ge", 0.7447, 0.4939, 0.3466], ["Ge", 0.125, 0.125, 0.3051], ["Ge", 0.375, 0.375, 0.3051], ["Ge", 0.125, 0.625, 0.3051], ["Ge", 0.375, 0.875, 0.3051], ["Ge", 0.625, 0.125, 0.3051], ["Ge", 0.875, 0.375, 0.3051], ["Ge", 0.625, 0.625, 0.3051], ["Ge", 0.875, 0.875, 0.3051], ["Ge", 0.0, 0.0, 0.2615], ["Ge", 0.25, 0.25, 0.2615], ["Ge", 0.0, 0.5, 0.2615], ["Ge", 0.25, 0.75, 0.2615], ["Ge", 0.5, 0.0, 0.2615], ["Ge", 0.75, 0.25, 0.2615], ["Ge", 0.5, 0.5, 0.2615], ["Ge", 0.75, 0.75, 0.2615], ["Ge", 0.125, 0.375, 0.2179], ["Ge", 0.375, 0.125, 0.2179], ["Ge", 0.125, 0.875, 0.2179], ["Ge", 0.375, 0.625, 0.2179], ["Ge", 0.625, 0.375, 0.2179], ["Ge", 0.875, 0.125, 0.2179], ["Ge", 0.625, 0.875, 0.2179], ["Ge", 0.875, 0.625, 0.2179], ["Ge", 0.0, 0.25, 0.1744], ["Ge", 0.25, 0.0, 0.1744], ["Ge", 0.0, 0.75, 0.1744], ["Ge", 0.25, 0.5, 0.1744], ["Ge", 0.5, 0.25, 0.1744], ["Ge", 0.75, 0.0, 0.1744], ["Ge", 0.5, 0.75, 0.1744], ["Ge", 0.75, 0.5, 0.1744], ["Ge", 0.125, 0.125, 0.1308], ["Ge", 0.375, 0.375, 0.1308], ["Ge", 0.125, 0.625, 0.1308], ["Ge", 0.375, 0.875, 0.1308], ["Ge", 0.625, 0.125, 0.1308], ["Ge", 0.875, 0.375, 0.1308], ["Ge", 0.625, 0.625, 0.1308], ["Ge", 0.875, 0.875, 0.1308], ["Ge", 0.0006, 0.9982, 0.0834], ["Ge", 0.2524, 0.2481, 0.0894], ["Ge", 0.9971, 0.5016, 0.0887], ["Ge", 0.2461, 0.7569, 0.0848], ["Ge", 0.5011, 0.004, 0.0854], ["Ge", 0.7474, 0.2493, 0.0838], ["Ge", 0.4999, 0.5002, 0.0871], ["Ge", 0.7538, 0.7499, 0.087], ["Ge", 0.1321, 0.3808, 0.0501], ["Ge", 0.3733, 0.1351, 0.0418], ["Ge", 0.1244, 0.8738, 0.0331], ["Ge", 0.3809, 0.6334, 0.0453], ["Ge", 0.6143, 0.3762, 0.039], ["Ge", 0.8833, 0.1338, 0.0394], ["Ge", 0.6393, 0.8845, 0.0443], ["Ge", 0.8772, 0.6217, 0.0423], ["Ge", 0.0187, 0.2714, 0.001], ["Ge", 0.2227, 0.0486, 0.9975], ["Ge", 0.0326, 0.6908, 0.9932], ["Ge", 0.2576, 0.4987, 0.0072], ["Ge", 0.4575, 0.2873, 0.9934], ["Ge", 0.7698, 0.994, 0.9963], ["Ge", 0.5152, 0.7553, 0.0049], ["Ge", 0.7255, 0.5237, 0.9997], ["N", 0.3692, 0.2315, 0.7853], ["Ga", 0.2207, 0.1742, 0.7915], ["N", 0.9564, 0.7542, 0.547], ["O", 0.686, 0.0377, 0.6973], ["Ga", 0.8195, 0.9871, 0.6681], ["Ga", 0.7388, 0.0776, 0.7496], ["O", 0.3068, 0.0334, 0.9525], ["O", 0.2772, 0.4437, 0.7457], ["Ga", 0.8208, 0.139, 0.8467], ["O", 0.5198, 0.0436, 0.4822], ["N", 0.8325, 0.4405, 0.5628], ["O", 0.3463, 0.3932, 0.9785], ["N", 0.753, 0.5055, 0.9449], ["O", 0.5802, 0.2016, 0.8677], ["Ga", 0.2393, 0.7134, 0.6443], ["O", 0.4376, 0.6239, 0.5428], ["N", 0.1568, 0.102, 0.7445], ["Ga", 0.8933, 0.3959, 0.833], ["N", 0.348, 0.8598, 0.8854], ["O", 0.5576, 0.4546, 0.5639], ["O", 0.9641, 0.6751, 0.9425], ["O", 0.1116, 0.1312, 0.4575], ["Ga", 0.158, 0.9333, 0.7646], ["Ga", 0.3264, 0.9163, 0.8341], ["Ga", 0.382, 0.292, 0.6308], ["O", 0.8062, 0.4198, 0.6863], ["Ga", 0.9648, 0.1337, 0.6206], ["O", 0.7608, 0.1809, 0.4745], ["Ga", 0.1172, 0.3482, 0.6647], ["O", 0.9422, 0.4293, 0.7809], ["O", 0.4745, 0.4373, 0.4771], ["Ga", 0.0999, 0.9447, 0.667], ["O", 0.7407, 0.9947, 0.8384], ["Ga", 0.1088, 0.4349, 0.7672], ["Ga", 0.8634, 0.3634, 0.7354], ["O", 0.877, 0.5229, 0.8685], ["Ga", 0.1813, 0.5231, 0.5844], ["O", 0.0234, 0.8648, 0.7821], ["O", 0.0455, 0.538, 0.5536], ["O", 0.4476, 0.4268, 0.8846], ["O", 0.1553, 0.48, 0.6369], ["O", 0.0646, 0.3029, 0.5146], ["N", 0.4614, 0.8146, 0.9578], ["Ga", 0.0595, 0.014, 0.8614], ["Ti", 0.216, 0.0283, 0.5894], ["Ga", 0.5229, 0.6721, 0.6919], ["O", 0.9149, 0.1576, 0.5615], ["O", 0.3708, 0.8704, 0.458], ["O", 0.7729, 0.2866, 0.8282], ["O", 0.4468, 0.8283, 0.5564], ["O", 0.1336, 0.5737, 0.9845], ["O", 0.7983, 0.9245, 0.7576], ["O", 0.2981, 0.2213, 0.875], ["Ga", 0.5574, 0.6153, 0.5828], ["O", 0.503, 0.1777, 0.6337], ["O", 0.9713, 0.8832, 0.8748], ["Ga", 0.6392, 0.1349, 0.9213], ["O", 0.6701, 0.6755, 0.73], ["O", 0.0515, 0.0011, 0.6038], ["O", 0.6234, 0.6491, 0.9836], ["Ga", 0.3649, 0.8937, 0.7019], ["Ga", 0.4267, 0.4704, 0.5284], ["N", 0.2141, 0.7105, 0.4946], ["Ti", 0.624, 0.3955, 0.6799], ["O", 0.2164, 0.0584, 0.6507], ["N", 0.2742, 0.2941, 0.6752], ["O", 0.9842, 0.2951, 0.6342], ["O", 0.2672, 0.819, 0.7932], ["Ga", 0.7806, 0.7879, 0.7247], ["Ga", 0.445, 0.2682, 0.8897], ["O", 0.554, 0.0051, 0.8984], ["N", 0.6198, 0.1371, 0.7831], ["Ga", 0.2372, 0.2827, 0.5333], ["O", 0.974, 0.997, 0.4928], ["O", 0.9866, 0.5407, 0.4811], ["N", 0.973, 0.0504, 0.6803], ["O", 0.8976, 0.5861, 0.6291], ["Ga", 0.584, 0.0483, 0.8399], ["Ga", 0.7874, 0.6496, 0.8463], ["O", 0.3407, 0.8489, 0.6459], ["N", 0.3504, 0.548, 0.8254], ["N", 0.5201, 0.512, 0.716], ["Ga", 0.9403, 0.7116, 0.6642], ["O", 0.6547, 0.5927, 0.8191], ["Ga", 0.8763, 0.9093, 0.8108], ["Ga", 0.3145, 0.7392, 0.542], ["Ga", 0.3693, 0.3944, 0.7911], ["Ga", 0.2564, 0.6562, 0.7963], ["Ti", 0.4622, 0.8777, 0.6059], ["O", 0.3871, 0.0251, 0.5876], ["O", 0.7149, 0.4044, 0.7573], ["Ti", 0.3629, 0.4709, 0.6956], ["N", 0.964, 0.3454, 0.9541], ["O", 0.8619, 0.7376, 0.808], ["O", 0.1706, 0.1385, 0.5505], ["Ga", 0.5503, 0.1149, 0.6818], ["O", 0.0777, 0.1344, 0.8985], ["O", 0.305, 0.2577, 0.4836], ["N", 0.2213, 0.6812, 0.5871], ["Ga", 0.9098, 0.4947, 0.9287], ["Ga", 0.8593, 0.417, 0.6299], ["Ti", 0.1506, 0.2807, 0.8691], ["O", 0.2699, 0.4401, 0.5449], ["O", 0.8316, 0.7961, 0.4683], ["Ga", 0.6548, 0.0967, 0.502], ["Ga", 0.8711, 0.8734, 0.5151], ["O", 0.4527, 0.9929, 0.8112], ["O", 0.6376, 0.6244, 0.4571], ["O", 0.7636, 0.7349, 0.8947], ["Ga", 0.6427, 0.2974, 0.7937], ["O", 0.9227, 0.6998, 0.7221], ["O", 0.8034, 0.1502, 0.904], ["Ga", 0.4619, 0.1086, 0.7673], ["N", 0.5427, 0.7005, 0.634], ["Ga", 0.0654, 0.6575, 0.5117], ["O", 0.6971, 0.3672, 0.6257], ["Ga", 0.6288, 0.5438, 0.7619], ["Ga", 0.8933, 0.814, 0.9182], ["Ga", 0.6855, 0.7853, 0.6255], ["O", 0.6117, 0.9328, 0.6139], ["O", 0.5377, 0.644, 0.8911], ["O", 0.9486, 0.0646, 0.822], ["O", 0.5043, 0.2366, 0.9433], ["O", 0.5317, 0.4161, 0.8017], ["Ga", 0.0259, 0.1416, 0.5202], ["O", 0.7128, 0.6892, 0.5775], ["Ga", 0.2714, 0.1394, 0.6985], ["Ga", 0.0077, 0.1515, 0.7246], ["O", 0.2017, 0.8838, 0.7124], ["Ga", 0.4017, 0.7222, 0.913], ["O", 0.2022, 0.8932, 0.562], ["O", 0.3158, 0.6141, 0.6803], ["O", 0.7494, 0.9754, 0.5309], ["Ga", 0.7667, 0.0892, 0.5715], ["N", 0.4164, 0.056, 0.7124], ["O", 0.1934, 0.0238, 0.8251], ["O", 0.1145, 0.1544, 0.983], ["Ga", 0.4915, 0.1459, 0.5776], ["O", 0.8039, 0.089, 0.6249], ["O", 0.1496, 0.3146, 0.8104], ["N", 0.1153, 0.5974, 0.7801], ["O", 0.9736, 0.2948, 0.8653], ["O", 0.3703, 0.26, 0.5746], ["Ga", 0.8611, 0.6151, 0.5723], ["O", 0.0442, 0.3346, 0.7186], ["O", 0.4632, 0.7891, 0.723], ["O", 0.6638, 0.0851, 0.9735], ["Ga", 0.2989, 0.5057, 0.8825], ["Ga", 0.9966, 0.7036, 0.7732], ["O", 0.5916, 0.263, 0.7035], ["O", 0.2937, 0.6132, 0.922], ["Ga", 0.664, 0.6353, 0.9262], ["Ti", 0.4204, 0.9461, 0.9262], ["N", 0.6375, 0.1872, 0.5534], ["O", 0.8602, 0.1942, 0.7444], ["N", 0.0804, 0.7862, 0.6458], ["Ga", 0.0836, 0.7966, 0.5855], ["N", 0.8039, 0.8206, 0.6649], ["Ga", 0.9449, 0.2233, 0.9167], ["O", 0.4674, 0.419, 0.6502], ["O", 0.8527, 0.9014, 0.9632], ["Ga", 0.6837, 0.3544, 0.5681], ["Ga", 0.5151, 0.5365, 0.846], ["O", 0.8728, 0.3718, 0.4513], ["Ga", 0.959, 0.4187, 0.5255], ["O", 0.1642, 0.4216, 0.8897]]}, "definitions": "The barrier for holes is the channel's valence edge less the insulator's, and that for electrons is the insulator's conduction edge less the channel's. By our own rule, the glass's valence edge passes over one filled level for every 20 anions, which in oxides usually puts it 0.2 to 0.7 eV under the highest, and with nitrogen can put it further. Its conduction edge passes over up to as many empty levels that are spread over fewer than ten atoms.", "run_times": ["r²SCAN and HSE06 on the channel's crystal in our DFT code (8 atoms): 44 s on 16 vCPUs (Intel Xeon).", "melt, quench and vibrations of the glass with PET-MAD, 6 runs (123 atoms): 1,016 to 3,246 s each on 4 vCPUs (AMD EPYC, Intel Xeon).", "r²SCAN relaxation of the glass in our DFT code, 6 runs (123 atoms): 162 to 761 s each on 16 vCPUs (AMD EPYC, Intel Xeon).", "levels of the glass in our DFT code, once with HSE06 and twice with dielectric-dependent PBE0, 6 runs (123 atoms): 412 to 1,396 s each on 16 vCPUs (AMD EPYC, Intel Xeon).", "melt and quench of the insulator on the channel with PET-MAD, 10 runs (254 atoms): 1,051 to 1,537 s each on 16 vCPUs (AMD EPYC).", "r²SCAN relaxation of the stack in our DFT code, 10 runs (254 atoms): 310 to 582 s each on 16 vCPUs (AMD EPYC, Intel Xeon)."]}